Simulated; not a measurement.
{"formula": "Fe(SO4)2", "space_group": "C2/m", "property": "relaxed structure and formation energy", "method": {"name": "r²SCAN+U+rVV10 (U = 2.5 eV on Fe)", "program": "dft", "known_error": "On oxides and halides with a U in our tests, it missed measured formation enthalpies by 0.03 eV per atom and volumes by 2% on average. Its competing phases and elements may have used any of our builds. Put on one zero, their energies agreed within 0.13 meV per atom in nine of ten, but about one magnetic run in fifty ended in another state."}, "notes": ["A learned potential took the relaxation's first steps, and DFT finished it. No distortion of lower symmetry was looked for, except any that an order of spins or orbitals brings, so the crystal may be unstable against one.", "The hull is built from a list of measured and predicted phases of these elements, in the same method. Most of those were relaxed by a learned potential and then loosely by DFT, which in a few left the potential's cell as it was.", "The energies of the metals with a U, and of O₂, F₂ and Cl₂, each have a shift that is fitted to measured formation enthalpies.", "A label such as O1 counts that element's sites, in the structure's order.", "The formation energy is relative to Fe's fitted energy, orthorhombic S₈ and O₂'s fitted energy.", "Its gap is called direct or indirect in the zone of the magnetic cell, which is twice as large as the crystal's primitive cell and folds its bands.", "In our tests on oxides, the gap in r²SCAN with a U missed measured ones by 0.5 eV on average, and was about as often too wide as too narrow.", "r²SCAN+U+rVV10 can choose the wrong magnetic order, or give one to a crystal that really has none."], "caution": "Some of these results are doubtful; see the notes after them.", "values": {"formation_energy_eV_per_atom": -1.288, "energy_above_hull_meV_per_atom": 153, "band_gap_eV": 0.71, "gap_is_direct": true, "least_direct_gap_eV": 0.71, "density_g_per_cm3": 2.95, "volume_Å3_per_atom": 12.67, "magnetic_order": "antiferromagnetic", "kind_of_order_is_decided_in_this_method": true, "net_moment_μB_per_formula_unit": 0.0, "dimensions_of_bonding": 1, "is_polar": false, "nearest_neighbours_Å": {"S–O": 1.42, "Fe–O": 1.92}, "neighbours": {"Fe": "6 O (4 at 1.92 and 2 at 2.06 Å) [FeO₆ octahedron, angles 73 to 107°]", "S": "4 O (1 at 1.42, 1 at 1.47 and 2 at 1.54 Å)", "O1": "1 S at 1.47 Å and 1 Fe at 2.06 Å (S–O–Fe 145°)", "O2": "1 S at 1.42 Å", "O3": "1 S at 1.54 Å and 1 Fe at 1.92 Å (S–O–Fe 95°)"}, "lowest_mixture_of_other_formulas": [{"formula": "Fe2(SO4)3", "space_group": "R-3", "share_of_atoms": 0.773, "formation_energy_eV_per_atom": -1.581, "structure_is_from": "the Materials Project"}, {"formula": "SO3", "space_group": "P2_1/c", "share_of_atoms": 0.182, "formation_energy_eV_per_atom": -1.204, "structure_is_from": "the Materials Project"}, {"formula": "O2", "share_of_atoms": 0.045}], "energy_above_that_mixture_meV_per_atom": 153}, "structure": {"cell": {"a": 9.191, "b": 6.62, "c": 4.612, "beta": 96.75}, "sites": [["Fe", "2a", 0, 0, 0], ["S", "4i", 0.2014, 0, 0.6581], ["O", "4i", 0.1661, 0, 0.3399], ["O", "4i", 0.3541, 0, 0.7504], ["O", "8j", 0.118, 0.1727, 0.7894]], "relaxed_in": "r²SCAN+U+rVV10 (U = 2.5 eV on Fe)", "before_relaxation": {"source": "a calculated one from the Alexandria database", "space_group": "C2/m", "cell": {"a": 8.899, "b": 8.471, "c": 4.696, "beta": 95.93}, "sites": [["Fe", "2a", 0, 0, 0], ["S", "4i", 0.2106, 0, 0.6446], ["O", "4i", 0.1702, 0, 0.3312], ["O", "4i", 0.3705, 0, 0.7211], ["O", "8j", 0.1285, 0.1368, 0.7816]]}}, "notes_on_the_results": {"notes": ["The crystal's relaxation moved far from the starting structure.", "Through its 6 O, Fe shares edges with 2 S, and corners with 2 S. Through its 4 O, S shares an edge with 1 Fe, and a corner with 1 Fe.", "The strongest bonds, judged by their lengths, form chains, and the shortest contact between those is O–O at 3.02 Å.", "No other structure of this formula was found to lie lower.", "Occupations of the d shells' natural orbitals, out of 1 for each spin, with U = 2.5 eV on Fe: Fe, majority 1.00, 0.99 × 3, 0.80 and minority 0.38, 0.24, 0.16, 0.14, 0.05."]}, "run_times": {"relaxation_and_ground_state": ["The learned potential PET-OMat, first guess at the structure, which DFT may not use (11 atoms): 10 s on 4 vCPUs (Intel Xeon).", "r²SCAN+U+rVV10 single point, 4 runs (11 atoms): from 6 s (147 k-points, light settings) to 17 s (64 k-points, spin-polarised) on 4 vCPUs, summing to 40 s.", "r²SCAN+U+rVV10 single point, 16 runs (spin-polarised): from 4 s (11 atoms, 147 k-points, light settings) to 16 s (22 atoms, 90 k-points, light settings) on 16 vCPUs, summing to 2.6 min.", "r²SCAN+U+rVV10 search for the lowest filling of the orbitals, 2 runs (11 atoms, spin-polarised, light settings): 12 s (16 k-points) and 14 s (30 k-points) on 4 vCPUs.", "r²SCAN+U+rVV10 relaxation, 6 runs (spin-polarised): from 5 s (11 atoms, 147 k-points, 2 steps) to 27 s (11 atoms, 147 k-points, 12 steps) on 16 vCPUs, summing to 93 s.", "r²SCAN+U+rVV10 single point with band energies, 3 runs (22 atoms, 144 k-points, spin-polarised): from 8 s (bands at 10 k-points) to 19 s (bands at 35 k-points) on 16 vCPUs, summing to 43 s.", "Together these used 83 vCPU-minutes."]}}